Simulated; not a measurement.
{"what": "The least recoil energy that knocks H off a surface, as in sputtering and in the ion step of plasma atomic layer etching", "surface": "Si(110), with one H on each top Si atom", "kick": "It's given to the H atom, along the outward normal.", "series": "Other records change the material, its ending, the modifier, its coverage, the kicked atoms or the angle.", "method": "Born–Oppenheimer molecular dynamics in plane-wave PAW DFT, with r²SCAN in VASP, a cutoff of 400 eV and no dipole correction. It has a shifted 2×2 mesh, Gaussian smearing of 0.08 eV, whose free energy it follows, and the PAW files H and Si.", "search": "The kicked atoms are given one common velocity, and the rest start still, at 0 K. Velocity Verlet moves them on VASP's forces, with no thermostat and a time step that keeps each move under about 0.1 Å. As bonds stretch, the electrons are solved again from spin-polarised starts, and a lower state is taken. A trial near the threshold then goes back to about where that state became the lower. The energy that it still gains is added to the outward motion of the kicked atoms and their ligands. A trial ends once the leading atom has turned back, or has come clear, with whatever it carries, by 2.5 Å more than the covalent radii's sum and at least 4 Å, or by 0.8 Å less once it's over the whole slab and pulled by under 0.2 eV/Å. One that does neither in 1.6 ps or 700 steps, or that nears the slab's next image, counts as not leaving. One that is clear counts as leaving if it has energy to spare. That is its kinetic energy along the normal, less the binding that remains and the numerical drift of the total energy, of which a hot molecule, or one with atoms that weren't kicked, is charged only its rise's share. The binding comes from the slab and the fragment calculated apart, each neutral and as it stands. Kicks are tried until one that takes it off and one that doesn't lie within 6%. That assumes that a stronger kick never does less, which can fail where the atom runs into others or can take them with it. Where that seemed likely, a weaker kick was tried too.", "limits": "This is one site and one direction, and counts only the first flight. What leaves is taken to be neutral, and the electrons stay in their lowest state that was found. Their total spin is free to change, which a real flight may be too quick for, and would then cost more. There are no vibrations, which would spread the threshold, and no spin–orbit coupling, which would lower it for a heavy open-shell atom. It isn't the ion energy at which sputtering begins, since an ion passes on only part of its energy, and that has to be turned outwards.", "check_against_measurements": "Three thresholds in r²SCAN were checked against electron-beam damage. A threshold's largest part is the energy to free an atom, which was checked by 24 elements' cohesive energies, without zero-point or spin–orbit terms. In r²SCAN those are a mean of 0.36 eV (6%) off, and the differences between elements 0.51 eV (25%), of which 94% have the right sign. The three thresholds meet the marks that were set beforehand, but those differences miss theirs, of 20%, so a comparison between elemental solids is rough. Its bonds to other elements weren't checked.", "slab": "H₂₄Si₆₀, over 125 Å². The slab was cut from the bulk crystal, with 5 atomic layers and an H-capped back. The lowest layer and its H are held. Its lattice is r²SCAN+rVV10's, from our DFT code. Its free atoms were relaxed in r²SCAN in VASP, to a largest force of 0.02 eV/Å.", "threshold_in_r²SCAN": {"eV": 3.69, "between_eV": [3.605, 3.803], "found": "where the spare energy vanishes, by interpolation", "the_H_leaves_just_above_it_as": "H", "ratio_to_the_frozen_removal_energy": 1.06}, "the_kicked_atoms": {"about": "In r²SCAN, before the kick. Bonds are judged by distance, up to 1.25 times the covalent radii's sum, but none is counted between a compound's cations, and only one for an H on a non-metal. Bader's charges scatter by about 0.1 e between like atoms, and divide a bond between the host's own atoms unreliably.", "kicked_mass_Da": 1.0, "depth_of_the_H_under_the_highest_atom_Å": 0.0, "bonds_to_the_rest_Å": {"H–Si": [1.49]}, "Bader_charges_e": {"the_kicked_H": -0.61, "mean_of_the_atoms_that_hold_it": {"Si": 0.54}}, "the_slab's_gap_on_these_k_points_eV": 2.1}, "frozen_removal_energy": {"about": "The energy to take the kicked atoms far away with every atom frozen, theirs and the slab's, as single points on the r²SCAN structure. The slab and the free atoms are each neutral, and each the lowest that a few starting spins led to. The other methods start from r²SCAN's electronic states, and only rVV10 has long-range dispersion. Nothing relaxes, so it's more than a desorption energy.", "eV": {"r²SCAN": 3.49, "r²SCAN+rVV10": 3.5, "PBEsol": 3.49, "RPBE": 3.33, "HSE06": 3.48}, "the_methods": "agree that it costs energy", "spread_eV": 0.17, "spread_%_of_r²SCAN's": 4.9, "moments_in_r²SCAN_μB": {"free H": 1, "the slab that is left": 1.0}}, "trials_in_r²SCAN": [{"kick_eV": 3.605, "outcome": "H comes clear, but would fall back", "after_fs": 28, "steps_calculated": 33, "highest_rise_Å": 2.36, "kinetic_energy_along_the_normal_eV": 0.01, "binding_that_remains_eV": 0.09, "spare_eV": -0.08, "gained_by_changes_of_spin_state_eV": 0.02, "drift_of_the_total_energy_%_of_the_kick": -0.1}, {"kick_eV": 3.803, "outcome": "H leaves", "after_fs": 20, "steps_calculated": 30, "highest_rise_Å": 2.45, "kinetic_energy_along_the_normal_eV": 0.2, "binding_that_remains_eV": 0.09, "spare_eV": 0.12, "gained_by_changes_of_spin_state_eV": 0.02, "drift_of_the_total_energy_%_of_the_kick": -0.1}, {"kick_eV": 5.187, "outcome": "H leaves", "after_fs": 11, "steps_calculated": 28, "highest_rise_Å": 2.46, "kinetic_energy_along_the_normal_eV": 1.65, "binding_that_remains_eV": 0.08, "spare_eV": 1.57, "gained_by_changes_of_spin_state_eV": 0.04, "drift_of_the_total_energy_%_of_the_kick": 0.0}], "the_slowest_flight_that_left": {"about": "In r²SCAN, after the kick of 3.803 eV. The rise, the kinetic energy and the pull are along the normal, for the centre of mass of the kicked atoms with any ligands that hung on them, less any that have broken away. Their moment is that within the PAW spheres, which hold only part of it.", "columns": ["fs", "rise_Å", "kinetic_energy_eV", "the_cell's_potential_energy_eV", "pull_back_eV_per_Å", "moment_μB"], "rows": [[2.09, 0.53, 2.84, 0.95, 2.7, 0.0], [4.69, 1.05, 1.46, 2.25, 2.43, 0.0], [8.37, 1.55, 0.65, 2.99, 0.98, 0.3], [13.33, 2.02, 0.33, 3.29, 0.45, 0.35]], "hardest_pull_eV_per_Å": 2.75, "at_a_rise_of_Å": 0.62, "as_H_comes_clear": {"angle_from_the_normal_deg": 38, "kinetic_energy_of_its_sideways_motion_eV": 0.13, "kinetic_energy_of_the_slab_eV": 0.04, "largest_move_of_an_atom_of_the_slab_Å": 0.08}}, "least_energy_of_a_particle_that_could_give_the_kick": {"about": "By the kinematics of one elastic head-on collision, from the r²SCAN threshold. They hold only for one direct hit from behind the atom, as by an electron that has crossed a thin foil, and aren't thresholds for a plasma's ions.", "an_ion_eV": {"He": 5.74, "Ne": 20.3, "Ar": 38.4, "Kr": 78.5, "Xe": 122.0}, "an_electron_keV": 1.69}, "tests_of_the_method": {"The frozen removal energy in r²SCAN on a Γ-centred 3×3 mesh": {"eV": 3.49, "difference_eV": 0.0, "difference_%": 0.0}}, "structure": {"about": "In Å, with atoms counted from 0.", "cell": [[11.531, 0.0, 0.0], [0.0, 10.872, 0.0], [0.0, 0.0, 24.1]], "symbols": ["Si", "Si", "Si", "Si", "Si", "Si", "Si", "Si", "Si", "Si", "Si", "Si", "Si", "Si", "Si", "Si", "Si", "Si", "Si", "Si", "Si", "Si", "Si", "Si", "Si", "Si", "Si", "Si", "Si", "Si", "Si", "Si", "Si", "Si", "Si", "Si", "Si", "Si", "Si", "Si", "Si", "Si", "Si", "Si", "Si", "Si", "Si", "Si", "Si", "Si", "Si", "Si", "Si", "Si", "Si", "Si", "Si", "Si", "Si", "Si", "H", "H", "H", "H", "H", "H", "H", "H", "H", "H", "H", "H", "H", "H", "H", "H", "H", "H", "H", "H", "H", "H", "H", "H"], "positions": [[9.609, 4.077, 3.214], [9.609, 9.513, 3.214], [1.922, 4.077, 3.214], [1.922, 9.513, 3.214], [5.766, 4.077, 3.214], [5.766, 9.513, 3.214], [7.687, 0.0, 3.214], [7.687, 5.436, 3.214], [0.0, 0.0, 3.214], [0.0, 5.436, 3.214], [3.844, 0.0, 3.214], [3.844, 5.436, 3.214], [0.001, 6.794, 5.128], [0.0, 1.359, 5.127], [3.844, 6.794, 5.128], [3.844, 1.359, 5.128], [7.688, 6.794, 5.128], [7.688, 1.359, 5.128], [9.609, 2.718, 5.128], [9.609, 8.153, 5.128], [1.922, 2.717, 5.128], [1.923, 8.153, 5.128], [5.766, 2.718, 5.128], [5.766, 8.153, 5.128], [1.923, 9.512, 7.046], [1.923, 4.076, 7.047], [5.767, 9.512, 7.047], [5.766, 4.077, 7.047], [9.61, 9.513, 7.047], [9.61, 4.076, 7.048], [0.001, 5.435, 7.048], [0.001, -0.001, 7.044], [3.844, 5.435, 7.048], [3.844, -0.001, 7.047], [7.688, 5.435, 7.048], [7.689, 0.0, 7.048], [3.846, 1.358, 8.967], [3.844, 6.794, 8.967], [7.689, 1.359, 8.968], [7.689, 6.794, 8.968], [0.002, 1.357, 8.964], [0.001, 6.795, 8.968], [1.923, 8.155, 8.966], [1.924, 2.716, 8.966], [5.766, 8.153, 8.967], [5.767, 2.718, 8.967], [9.61, 8.154, 8.967], [9.612, 2.717, 8.968], [5.766, 4.085, 10.877], [5.766, 9.521, 10.877], [9.611, 4.085, 10.879], [9.61, 9.522, 10.879], [1.924, 4.083, 10.876], [1.923, 9.522, 10.877], [3.845, 10.863, 10.878], [3.845, 5.427, 10.878], [7.688, 10.863, 10.879], [7.689, 5.426, 10.879], [0.001, 10.864, 10.876], [0.003, 5.427, 10.878], [9.609, 3.203, 2.0], [9.609, 8.639, 2.0], [1.922, 3.203, 2.0], [1.922, 8.639, 2.0], [5.766, 3.203, 2.0], [5.766, 8.639, 2.0], [7.687, 0.874, 2.0], [7.687, 6.31, 2.0], [0.0, 0.874, 2.0], [0.0, 6.31, 2.0], [3.844, 0.874, 2.0], [3.844, 6.31, 2.0], [5.766, 3.211, 12.088], [5.766, 8.648, 12.089], [9.612, 3.214, 12.092], [9.613, 8.65, 12.092], [1.924, 3.212, 12.089], [1.923, 8.648, 12.088], [3.846, 0.864, 12.091], [3.841, 6.298, 12.091], [7.686, 0.863, 12.092], [7.69, 6.296, 12.093], [0.001, 0.872, 12.083], [0.005, 6.297, 12.092]], "held_atoms": [0, 1, 2, 3, 4, 5, 6, 7, 8, 9, 10, 11, 60, 61, 62, 63, 64, 65, 66, 67, 68, 69, 70, 71], "kicked_atoms": [72], "direction_of_the_kick": [0, 0, 1], "moves_of_over_0.2_Å_by_the_end_of_the_trial_at_3.803_eV": {"H 72": [0.0, 0.82, 2.45]}}, "run_times": ["r²SCAN relaxation in VASP (84 atoms): 414 s on 32 vCPUs (AMD EPYC).", "single point in VASP (r²SCAN), 7 runs (83 to 84 atoms): 140 to 543 s each on 32 vCPUs (AMD EPYC, Intel Xeon).", "single points of a free atom or molecule in VASP, in several spin states (r²SCAN) (1 atoms): 19 s on 16 vCPUs (Intel Xeon).", "a leg of a r²SCAN trajectory in VASP, 3 runs (84 atoms): 1,305 to 2,256 s each on 32 vCPUs (AMD EPYC, Intel Xeon).", "single points in VASP (r²SCAN, r²SCAN+rVV10, PBEsol, RPBE), 2 runs (83 to 84 atoms): 130 to 290 s each on 32 vCPUs (AMD EPYC, Intel Xeon).", "single points of a free atom or molecule in VASP, in several spin states (r²SCAN, r²SCAN+rVV10, PBEsol, RPBE) (1 atoms): 44 s on 16 vCPUs (Intel Xeon).", "r²SCAN single point in VASP, with Bader's charges by critic2 (84 atoms): 104 s on 32 vCPUs (AMD EPYC).", "single points in VASP (r²SCAN, HSE06), 2 runs (83 to 84 atoms): 703 to 1,343 s each on 32 vCPUs (AMD EPYC, Intel Xeon).", "single points of a free atom or molecule in VASP, in several spin states (r²SCAN, HSE06) (1 atoms): 64 s on 16 vCPUs (AMD EPYC)."]}